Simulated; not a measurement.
{"formula": "Zr2Ag3Au2", "space_group": "Cmmm", "property": "orbital make-up of the electronic states", "method": {"name": "r²SCAN, with Löwdin's projections of the states", "program": "our DFT code", "known_error": "In our tests on 61 crystals, our DFT code and VASP agreed within 0.05 eV on a centre and 1 point on a share nine times in ten, but another choice of orbitals often changes a share by 10 to 60% of itself, and typically moves a centre by 0.1 eV, or by 0.3 for an early metal's d and 0.7 for a metal's p."}, "notes": ["Our DFT code projects the states on free atoms' orbitals, made orthogonal by Löwdin's method, and our own script averages over energy, so counts and shares are approximate.", "A shell's centre is the mean energy of the middle 80% of its filled states, over all its element's atoms, and its marks are the means around their 10% and 90% points. Its count includes its share of the bonds, so a formally empty shell has one too.", "Energies are from the Fermi level, and states are counted down to −12 eV, or −17 for Zr 4d. A shell may have gaps between its marks, so its centre is a mean and needn't be a level. Weight in a distant band can pull a mark far out, and the centre too.", "Densities of states are of both spins, and are converged to about 5%, except beside narrow peaks and in dips. Those at the Fermi level are averaged over about 0.1 eV, so beside a steep edge they take in its tail.", "The rest of the states lies in shells that aren't named, such as most elements' outer s, or in no orbital, as between the atoms. Most metals' empty p shells aren't projected on, so their neighbours' counts and shares take in part of that weight.", "These states are calculated without spin–orbit coupling, which would split Au 5d."], "structure": {"cell": {"a": 4.503, "b": 19.918, "c": 2.909}, "sites": [["Zr", "4i", 0, 0.1533, 0], ["Ag", "2a", 0, 0, 0], ["Ag", "4j", 0, 0.4311, 0.5], ["Au", "4j", 0, 0.2901, 0.5]], "relaxed_in": "r²SCAN", "starting_structure": "a calculated one from the Alexandria database"}, "values": {"filled_shells": {"Zr 4d": {"electrons_per_atom": 3.2, "centre_eV": -2.08, "lower_mark_eV": -6.1, "upper_mark_eV": -0.2}, "Ag 4d": {"electrons_per_atom": 9.8, "centre_eV": -4.77, "lower_mark_eV": -5.9, "upper_mark_eV": -3.6}, "Au 5d": {"electrons_per_atom": 9.5, "centre_eV": -5.28, "lower_mark_eV": -6.7, "upper_mark_eV": -3.5}}, "states_at_the_fermi_level_per_eV_per_atom": 0.62, "mean_states_per_eV_per_atom_in_ranges_from_the_fermi_level": {"−1.5 to 0 eV": 0.54, "−0.3 to 0 eV": 0.72, "0 to 0.3 eV": 0.6, "0 to 1.5 eV": 0.51}, "shares_at_the_fermi_level_percent": {"Zr 4d": 62, "Ag 4d": 5, "Au 5d": 4, "the rest": 29}, "states_at_the_fermi_level_per_eV_per_atom_of_its_element": {"Zr 4d": 1.34, "Ag 4d": 0.07, "Au 5d": 0.089}}, "ground_state": {"method": "r²SCAN", "program": "our DFT code", "energy_above_hull_meV_per_atom": 96, "magnetic_order": "none"}, "notes_on_the_results": {"notes": ["Within 1.5 eV of the Fermi level the density of states, per eV and atom and averaged over about 0.1 eV, is highest (0.75) at −0.20 eV. It stays above half of that from −1.93 to +0.68 eV, which reaches beyond those 1.5 eV. Within 1.5 eV of the Fermi level it is lowest (0.35) at +0.80 eV."]}, "run_times": {"this_property": ["Our DFT code, r²SCAN single point with density of states (7 atoms, 768 k-points, 5,175-point k-mesh for the density of states): 33 s on 16 vCPUs (AMD EPYC)."]}}